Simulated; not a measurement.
{"formula": "SbPF6", "space_group": "Pm", "property": "electric field gradients and quadrupole couplings", "method": {"name": "r²SCAN+rVV10", "program": "dft", "known_error": "In our tests on 74 crystals, 83 quadrupole couplings of various elements lay typically 10% from the measured ones, and within 25% four times in five, though small ones can be far off."}, "notes": ["The gradients are for atoms at rest. Vzz is the tensor's principal value of largest size. A coupling is the size of eQVzz/h, for the isotope's tabulated quadrupole moment Q (Stone, IAEA, INDC(NDS)-0833, 2021). A site's number counts its element's sites in the structure's order.", "Spin–orbit coupling is left out, which can move the gradients at and beside Sb. In our tests it moved some heavy elements' by next to nothing, and Bi's in Bi₂Se₃ by over half.", "The remaining notes are on the crystal's structure and ground state.", "The gap of a halide in r²SCAN+rVV10 is typically 25 to 35% too narrow, by our tests."], "caution": "The crystal's structure or ground state is in some doubt; see the notes after the results.", "structure": {"cell": {"a": 4.428, "b": 7.92, "c": 4.208, "beta": 118.69}, "sites": [["Sb", "1a", 0, 0, 0], ["P", "1b", 0.4557, 0.5, 0.4587], ["F", "1a", 0.8952, 0, 0.4393], ["F", "1b", 0.794, 0.5, 0.4208], ["F", "2c", 0.2662, 0.3523, 0.1765], ["F", "2c", 0.6457, 0.1684, 0.8151]], "relaxed_in": "r²SCAN+rVV10", "starting_structure": "a calculated one from the Open Quantum Materials Database"}, "values": {"sites": {"Sb": {"Vzz_1e21_V_per_m2": -41.5, "asymmetry": 0.34, "Vzz_axis": "at 44° to its shortest bond (to F)", "isotope": "121Sb", "quadrupole_coupling_size_MHz": 545, "highest_NQR_line_MHz": 160}, "P": {"Vzz_1e21_V_per_m2": -16.4, "asymmetry": 0.03}, "F1": {"Vzz_1e21_V_per_m2": 12.5, "asymmetry": 0.04}, "F2": {"Vzz_1e21_V_per_m2": 15.6, "asymmetry": 0.15}, "F3": {"Vzz_1e21_V_per_m2": 15.9, "asymmetry": 0.08}, "F4": {"Vzz_1e21_V_per_m2": 12.8, "asymmetry": 0.08}}}, "ground_state": {"method": "r²SCAN+rVV10", "program": "dft", "energy_above_hull_meV_per_atom": 54, "magnetic_order": "none"}, "notes_on_the_results": {"notes": ["By Löwdin's projections, Sb's p orbital along the axis of Vzz holds 0.68 electrons, and the two across it 0.40 each on average. These counts move charge from anions to cations, so they compare only between sites with like neighbours, and to about 0.03 electron. In our tests such counts followed large changes of a gradient, but not always those of about 10%.", "The remaining notes are on the crystal's structure and ground state.", "The crystal's relaxation moved far from the starting structure."]}, "run_times": {"this_property": ["r²SCAN+rVV10 single point with electric field gradients (8 atoms, 320 k-points): 20 s on 4 vCPUs (AMD EPYC).", "r²SCAN+rVV10 single point (8 atoms, 320 k-points): 29 s on 4 vCPUs (AMD EPYC).", "Together these used 3.3 vCPU-minutes."]}}